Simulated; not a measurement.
{"series": "On amorphous HfF₄, one Hf atom takes one acac after another", "what_changes": "their number", "about": "These values are gathered from the members' own records, and the series may have further members that aren't given here. A pair of members is compared in the methods that have both. The methods disagree on it if two put it in opposite orders, each by more than any stated margin, and it's otherwise too close to tell if one is within that margin. Signs are counted likewise. A percentage is null where the mean size is within the margin. Agreement between methods doesn't show that they're right.", "quantities": [{"quantity": "the energy to take up the last ligand from its acid, in eV", "methods_and_checks": ["A model of a step in thermal atomic layer etching. Materials and reagents are varied systematically, so this pair needn't be a known or workable etch. Each value is the energy of its equation's right side less the left, so a large positive one is a very unfavourable step. What isn't in square brackets is a gas. Each gas is the one written molecule, though some would condense or form dimers, as those of Al and Ga do strongly. Plane-wave PAW DFT, with no zero-point terms. Learned potentials proposed the structures, r²SCAN+rVV10 converged them, and any other method is a single point on those. RPBE has no dispersion term, so can put a state that dispersion binds, as it does a large adsorbed molecule, far too high. This sort missed our check against the temperatures at which chlorosilanes and TiCl₄ begin to etch fluoride powders, which tests only an order. Over 17 cases, the energy of an atom's whole removal from one flat face in r²SCAN+rVV10 put 28 of 38 like pairs (74%) in the measured order, where the mark was 75% and chance gives 50%. Those cases rest on seven slabs, and no other ligand or sort of surface was tested. With two or more ligands on the atom, one search alone can miss a far lower form. "], "members": [{"member": "1", "note": "[surface] + Hacac → [Hf with 1 acac] + HF. acac is acetylacetonate. Its own record lists a doubt.", "r²SCAN+rVV10": -0.92, "HSE06-D3(BJ)": -0.99, "rev-vdW-DF2": -0.79, "ωB97M-V": -1.0}, {"member": "2", "note": "[Hf with 1 acac] + Hacac → [Hf with 2 acac] + HF. acac is acetylacetonate. Its own record lists a doubt.", "r²SCAN+rVV10": -0.29, "HSE06-D3(BJ)": -0.22, "rev-vdW-DF2": -0.08, "RPBE": 1.3, "ωB97M-V": -0.5}, {"member": "3", "note": "[Hf with 2 acac] + Hacac → [Hf with 3 acac] + HF. With 3 acac, 2 of the surface's own F have gone to new sites, and that state's energy includes this, on which the methods can differ much. acac is acetylacetonate. By a learned potential, the surface with 3 acac on its Hf atom and 3 F fewer is metastable by about 0.4 eV. Its own record lists a doubt.", "r²SCAN+rVV10": 0.42, "HSE06-D3(BJ)": 0.41, "rev-vdW-DF2": 0.53, "RPBE": 1.51}, {"member": "4", "note": "[Hf with 3 acac] + Hacac → [Hf with 4 acac] + HF. With 3 acac, 2 of the surface's own F have gone to new sites, and that state's energy includes this, on which the methods can differ much. With 4 acac, the Hf atom has moved 3.8 Å from its site, and is already partly removed. acac is acetylacetonate. By a learned potential, the surface with 3 acac on its Hf atom and 3 F fewer is metastable by about 0.4 eV. Its own record lists a doubt.", "r²SCAN+rVV10": 0.77, "HSE06-D3(BJ)": 0.66, "rev-vdW-DF2": 0.64, "RPBE": 0.97, "ωB97M-V": 0.79}]}, {"quantity": "the energy for the atom to leave with its ligands, in eV", "methods_and_checks": ["A model of a step in thermal atomic layer etching. Materials and reagents are varied systematically, so this pair needn't be a known or workable etch. Each value is the energy of its equation's right side less the left, so a large positive one is a very unfavourable step. What isn't in square brackets is a gas. Each gas is the one written molecule, though some would condense or form dimers, as those of Al and Ga do strongly. Plane-wave PAW DFT, with no zero-point terms. Learned potentials proposed the structures, r²SCAN+rVV10 converged them, and any other method is a single point on those. RPBE has no dispersion term, so can put a state that dispersion binds, as it does a large adsorbed molecule, far too high. This sort missed our check against the temperatures at which chlorosilanes and TiCl₄ begin to etch fluoride powders, which tests only an order. Over 17 cases, the energy of an atom's whole removal from one flat face in r²SCAN+rVV10 put 28 of 38 like pairs (74%) in the measured order, where the mark was 75% and chance gives 50%. Those cases rest on seven slabs, and no other ligand or sort of surface was tested. With two or more ligands on the atom, one search alone can miss a far lower form. "], "members": [{"member": "1", "note": "[Hf with 1 acac] → [vacancy] + HfF₃(acac). Its own record lists a doubt.", "r²SCAN+rVV10": 3.62, "HSE06-D3(BJ)": 3.42, "rev-vdW-DF2": 2.84, "ωB97M-V": 3.68}, {"member": "2", "note": "[Hf with 2 acac] → [vacancy] + HfF₂(acac)₂. Its own record lists a doubt.", "r²SCAN+rVV10": 3.63, "HSE06-D3(BJ)": 3.38, "rev-vdW-DF2": 2.74, "ωB97M-V": 3.8}, {"member": "3", "note": "[Hf with 3 acac] → [vacancy] + HfF(acac)₃. With 3 acac, 2 of the surface's own F have gone to new sites, and that state's energy includes this, on which the methods can differ much. By a learned potential, the surface with 3 acac on its Hf atom and 3 F fewer is metastable by about 0.4 eV. Its own record lists a doubt.", "r²SCAN+rVV10": 3.47, "HSE06-D3(BJ)": 3.28, "rev-vdW-DF2": 2.57, "ωB97M-V": 3.75}, {"member": "4", "note": "[Hf with 4 acac] → [vacancy] + Hf(acac)₄. With 4 acac, the Hf atom has moved 3.8 Å from its site, and is already partly removed. Its own record lists a doubt.", "r²SCAN+rVV10": 2.98, "HSE06-D3(BJ)": 2.92, "rev-vdW-DF2": 2.28, "ωB97M-V": 3.08}]}, {"quantity": "the energy of the whole removal from this site, in eV", "methods_and_checks": ["A model of a step in thermal atomic layer etching. Materials and reagents are varied systematically, so this pair needn't be a known or workable etch. Each value is the energy of its equation's right side less the left, so a large positive one is a very unfavourable step. What isn't in square brackets is a gas. Each gas is the one written molecule, though some would condense or form dimers, as those of Al and Ga do strongly. Plane-wave PAW DFT, with no zero-point terms. Learned potentials proposed the structures, r²SCAN+rVV10 converged them, and any other method is a single point on those. RPBE has no dispersion term, so can put a state that dispersion binds, as it does a large adsorbed molecule, far too high. This sort missed our check against the temperatures at which chlorosilanes and TiCl₄ begin to etch fluoride powders, which tests only an order. Over 17 cases, the energy of an atom's whole removal from one flat face in r²SCAN+rVV10 put 28 of 38 like pairs (74%) in the measured order, where the mark was 75% and chance gives 50%. Those cases rest on seven slabs, and no other ligand or sort of surface was tested. With two or more ligands on the atom, one search alone can miss a far lower form. "], "members": [{"member": "1", "note": "[surface] + Hacac → [vacancy] + HfF₃(acac) + HF. Its own record lists a doubt.", "r²SCAN+rVV10": 2.7, "HSE06-D3(BJ)": 2.43, "rev-vdW-DF2": 2.05, "ωB97M-V": 2.68}, {"member": "2", "note": "[surface] + 2 Hacac → [vacancy] + HfF₂(acac)₂ + 2 HF. Its own record lists a doubt.", "r²SCAN+rVV10": 2.42, "HSE06-D3(BJ)": 2.17, "rev-vdW-DF2": 1.88, "ωB97M-V": 2.3}, {"member": "3", "note": "[surface] + 3 Hacac → [vacancy] + HfF(acac)₃ + 3 HF. Its own record lists a doubt.", "r²SCAN+rVV10": 2.68, "HSE06-D3(BJ)": 2.48, "rev-vdW-DF2": 2.24, "RPBE": 1.69, "ωB97M-V": 2.49}, {"member": "4", "note": "[surface] + 4 Hacac → [vacancy] + Hf(acac)₄ + 4 HF. Its own record lists a doubt.", "r²SCAN+rVV10": 2.95, "HSE06-D3(BJ)": 2.78, "rev-vdW-DF2": 2.58, "RPBE": 2.6, "ωB97M-V": 2.61}]}, {"quantity": "the energy to take up the last ligand from another reagent, in eV", "methods_and_checks": ["A model of a step in thermal atomic layer etching. Materials and reagents are varied systematically, so this pair needn't be a known or workable etch. Each value is the energy of its equation's right side less the left, so a large positive one is a very unfavourable step. What isn't in square brackets is a gas. Each gas is the one written molecule, though some would condense or form dimers, as those of Al and Ga do strongly. Plane-wave PAW DFT, with no zero-point terms. Learned potentials proposed the structures, r²SCAN+rVV10 converged them, and any other method is a single point on those. RPBE has no dispersion term, so can put a state that dispersion binds, as it does a large adsorbed molecule, far too high. This sort missed our check against the temperatures at which chlorosilanes and TiCl₄ begin to etch fluoride powders, which tests only an order. Over 17 cases, the energy of an atom's whole removal from one flat face in r²SCAN+rVV10 put 28 of 38 like pairs (74%) in the measured order, where the mark was 75% and chance gives 50%. Those cases rest on seven slabs, and no other ligand or sort of surface was tested. With two or more ligands on the atom, one search alone can miss a far lower form. "], "members": [{"member": "1", "note": "[surface] + Sn(acac)₂ → [Hf with 1 acac] + SnF(acac). Its own record lists a doubt.", "r²SCAN+rVV10": -1.15, "HSE06-D3(BJ)": -1.22, "rev-vdW-DF2": -1.05, "ωB97M-V": -1.15}, {"member": "2", "note": "[Hf with 1 acac] + Sn(acac)₂ → [Hf with 2 acac] + SnF(acac). Its own record lists a doubt.", "r²SCAN+rVV10": -0.52, "HSE06-D3(BJ)": -0.45, "rev-vdW-DF2": -0.34, "RPBE": 0.73, "ωB97M-V": -0.64}, {"member": "3", "note": "[Hf with 2 acac] + Sn(acac)₂ → [Hf with 3 acac] + SnF(acac). With 3 acac, 2 of the surface's own F have gone to new sites, and that state's energy includes this, on which the methods can differ much. By a learned potential, the surface with 3 acac on its Hf atom and 3 F fewer is metastable by about 0.4 eV. Its own record lists a doubt.", "r²SCAN+rVV10": 0.2, "HSE06-D3(BJ)": 0.18, "rev-vdW-DF2": 0.27, "RPBE": 0.94, "ωB97M-V": 0.1}, {"member": "4", "note": "[Hf with 3 acac] + Sn(acac)₂ → [Hf with 4 acac] + SnF(acac). With 3 acac, 2 of the surface's own F have gone to new sites, and that state's energy includes this, on which the methods can differ much. With 4 acac, the Hf atom has moved 3.8 Å from its site, and is already partly removed. By a learned potential, the surface with 3 acac on its Hf atom and 3 F fewer is metastable by about 0.4 eV. Its own record lists a doubt.", "r²SCAN+rVV10": 0.54, "HSE06-D3(BJ)": 0.44, "rev-vdW-DF2": 0.37, "RPBE": 0.4, "ωB97M-V": 0.64}]}, {"quantity": "the energy of the whole removal from this site by that reagent, in eV", "methods_and_checks": ["A model of a step in thermal atomic layer etching. Materials and reagents are varied systematically, so this pair needn't be a known or workable etch. Each value is the energy of its equation's right side less the left, so a large positive one is a very unfavourable step. What isn't in square brackets is a gas. Each gas is the one written molecule, though some would condense or form dimers, as those of Al and Ga do strongly. Plane-wave PAW DFT, with no zero-point terms. Learned potentials proposed the structures, r²SCAN+rVV10 converged them, and any other method is a single point on those. RPBE has no dispersion term, so can put a state that dispersion binds, as it does a large adsorbed molecule, far too high. This sort missed our check against the temperatures at which chlorosilanes and TiCl₄ begin to etch fluoride powders, which tests only an order. Over 17 cases, the energy of an atom's whole removal from one flat face in r²SCAN+rVV10 put 28 of 38 like pairs (74%) in the measured order, where the mark was 75% and chance gives 50%. Those cases rest on seven slabs, and no other ligand or sort of surface was tested. With two or more ligands on the atom, one search alone can miss a far lower form. "], "members": [{"member": "1", "note": "[surface] + Sn(acac)₂ → [vacancy] + HfF₃(acac) + SnF(acac). Its own record lists a doubt.", "r²SCAN+rVV10": 2.47, "HSE06-D3(BJ)": 2.2, "rev-vdW-DF2": 1.79, "ωB97M-V": 2.53}, {"member": "2", "note": "[surface] + 2 Sn(acac)₂ → [vacancy] + HfF₂(acac)₂ + 2 SnF(acac). Its own record lists a doubt.", "r²SCAN+rVV10": 1.96, "HSE06-D3(BJ)": 1.71, "rev-vdW-DF2": 1.35, "ωB97M-V": 2.0}, {"member": "3", "note": "[surface] + 3 Sn(acac)₂ → [vacancy] + HfF(acac)₃ + 3 SnF(acac). Its own record lists a doubt.", "r²SCAN+rVV10": 2.0, "HSE06-D3(BJ)": 1.8, "rev-vdW-DF2": 1.45, "RPBE": -0.01, "ωB97M-V": 2.05}, {"member": "4", "note": "[surface] + 4 Sn(acac)₂ → [vacancy] + Hf(acac)₄ + 4 SnF(acac). Its own record lists a doubt.", "r²SCAN+rVV10": 2.04, "HSE06-D3(BJ)": 1.87, "rev-vdW-DF2": 1.53, "ωB97M-V": 2.02}]}]}